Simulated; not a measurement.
{"formula": "LaRhIn5", "space_group": "P4/mmm", "property": "relaxed structure and formation energy", "method": {"name": "r²SCAN", "program": "dft", "known_error": "On alloys and other crystals with few anions or none in our tests, it missed measured formation enthalpies by 0.05 eV per atom and volumes by 1.5% on average."}, "notes": ["A learned potential took the relaxation's first steps, and DFT finished it. No distortion of lower symmetry was looked for, except any that an order of spins or orbitals brings, so the crystal may be unstable against one.", "The hull is built from a list of measured and predicted phases of these elements, in the same method. Most of those were relaxed by a learned potential and then loosely by DFT, which in a few left the potential's cell as it was.", "In our tests the cohesive energies of 22 transition metals missed by 0.4 eV per atom on average, and a compound carries its elements' errors in proportion.", "The states at the Fermi level are averaged over about 0.1 eV.", "A label such as In1 counts that element's sites, in the structure's order.", "The formation energy is relative to double hcp La, fcc Rh and tetragonal In.", "Our list of phases has no other structure of this formula, so none was compared."], "values": {"formation_energy_eV_per_atom": -0.582, "energy_above_hull_meV_per_atom": 0, "cohesive_energy_eV_per_atom": 3.63, "band_gap_eV": 0.0, "states_at_fermi_level_per_eV_per_atom": 0.33, "unenhanced_sommerfeld_coefficient_mJ_per_K2_per_mol_of_atoms": 0.78, "density_g_per_cm3": 8.01, "volume_Å3_per_atom": 24.16, "magnetic_order": "none", "dimensions_of_bonding": 3, "is_polar": false, "nearest_neighbours_Å": {"Rh–In": 2.77, "In–In": 2.93, "La–In": 3.33}, "neighbours": {"La": "12 In at 3.33 Å", "Rh": "8 In at 2.77 Å [cube]", "In1": "8 In at 3.33 Å and 4 La at 3.33 Å [cuboctahedron]", "In2": "2 Rh at 2.77 Å, 7 In (1 at 2.93 and 6 at 3.33 Å) and 2 La at 3.33 Å"}, "shortest_distances_of_other_pairs_Å": {"La–Rh": 3.81}, "lowest_mixture_of_other_formulas": [{"formula": "La4Rh3In16", "space_group": "P4/mmm", "share_of_atoms": 0.548, "formation_energy_eV_per_atom": -0.618, "structure_is_by_analogy": true}, {"formula": "La2RhIn8", "space_group": "P4/mmm", "share_of_atoms": 0.262, "formation_energy_eV_per_atom": -0.586}, {"formula": "RhIn3", "space_group": "P4_2/mnm", "share_of_atoms": 0.191, "formation_energy_eV_per_atom": -0.392, "structure_is_from": "the Materials Project"}], "energy_above_that_mixture_meV_per_atom": -15}, "measured": ["The measured Debye temperature is 245 K, from the heat capacity (Hegger et al., Physical Review Letters, 2000).", "The measured Sommerfeld coefficient is 5.7 mJ/K² per mole of formula units, from the heat capacity (Hegger et al., Physical Review Letters, 2000).", "Measured: Sommerfeld coefficient 0.814 mJ/(K² mol of atoms) (from the heat capacity)."], "structure": {"cell": {"a": 4.708, "c": 7.628}, "sites": [["La", "1a", 0, 0, 0], ["Rh", "1b", 0, 0, 0.5], ["In", "1c", 0.5, 0.5, 0], ["In", "4i", 0, 0.5, 0.3082]], "relaxed_in": "r²SCAN", "before_relaxation": {"source": "a calculated one from the Materials Project", "space_group": "P4/mmm", "cell": {"a": 4.711, "c": 7.642}, "sites": [["La", "1a", 0, 0, 0], ["Rh", "1b", 0, 0, 0.5], ["In", "1c", 0.5, 0.5, 0], ["In", "4i", 0, 0.5, 0.3078]]}}, "notes_on_the_results": {"notes": ["The relaxed crystal is itself among the listed phases, one from the Materials Project, and the Materials Project or the COD lists a sample in its space group.", "No lower state came from starting with parallel or opposed spins."]}, "run_times": {"relaxation_and_ground_state": ["r²SCAN single point, 10 runs: from 3 s (7 atoms, 192 k-points, light settings) to 43 s (14 atoms, 96 k-points, spin-polarised, light settings) on 4 vCPUs (AMD EPYC), summing to 3.1 min.", "r²SCAN relaxation (7 atoms, 216 k-points, 5 steps): 22 s on 4 vCPUs (AMD EPYC).", "r²SCAN single point with band energies (7 atoms, 294 k-points, bands at 144 k-points): 15 s on 4 vCPUs (AMD EPYC).", "Together these used 15 vCPU-minutes."]}}